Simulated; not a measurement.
{"formula": "Sr3CoTa2O9", "space_group": "P-3m1", "property": "orbital make-up of the electronic states", "method": {"name": "r²SCAN+U (U = 2.3 eV on Co), with Löwdin's projections of the states", "program": "our DFT code", "known_error": "In our tests on eleven compounds of Cr to Ni, VASP's U, which acts on other orbitals than our DFT code's, gave the d states 1 to 9 points more of the valence edge, in one made the lowest empty state another band's, and moved the d states' centre up by up to 0.4 eV and the anion's p down by up to 0.6 in the five where those were compared, while another choice of orbitals often changes a share by 10 to 60% of itself."}, "notes": ["Our DFT code projects the states on free atoms' orbitals, made orthogonal by Löwdin's method, and our own script averages over energy, so counts and shares are approximate.", "A shell's centre is the mean energy of the middle 80% of its filled states, over all its element's atoms, and its marks are the means around their 10% and 90% points. Its count includes its share of the bonds, so a formally empty shell has one too.", "What a shell has below the lowest energy that is counted, as in the 2s bands of N, O and F, is left out, so its count can be short.", "Energies are from the valence-band top, and states are counted down to −12 eV. A shell may have gaps between its marks, so its centre is a mean and needn't be a level. Weight in a distant band can pull a mark far out, and the centre too.", "The U lowers the filled states of the shell that it acts on and raises the empty ones, so these figures depend on its size.", "The shares of the highest filled and the lowest empty state are means over any states that are degenerate with them. Those within 0.3 eV can differ, since a flatter band nearby can outweigh that state.", "The rest of the states lies in shells that aren't named, such as most elements' outer s, or in no orbital, as between the atoms. Most metals' empty p shells aren't projected on, so their neighbours' counts and shares take in part of that weight.", "The empty d shell of Sr is projected on for the shares, and not for the counts.", "The d shell of Sr is wide enough to take in part of the neighbours' states, so its weight in the filled states can be too high.", "These states are calculated without spin–orbit coupling, which would split Ta 5d.", "The remaining notes are on the crystal's structure and ground state.", "In our tests on oxides, the gap in r²SCAN with a U missed measured ones by 0.5 eV on average, and was about as often too wide as too narrow.", "r²SCAN+U can choose the wrong magnetic order, or give one to a crystal that really has none."], "caution": "The crystal's structure or ground state is in some doubt; see the notes after the results.", "values": {"filled_shells": {"Co 3d": {"electrons_per_atom": 7.2, "centre_eV": -2.41, "lower_mark_eV": -5.3, "upper_mark_eV": -0.1}, "Ta 5d": {"electrons_per_atom": 2.4, "centre_eV": -4.71, "lower_mark_eV": -5.9, "upper_mark_eV": -3.0}, "O 2p": {"electrons_per_atom": 5.1, "centre_eV": -3.23, "lower_mark_eV": -5.5, "upper_mark_eV": -1.4}}, "shares_within_0.3_eV_of_the_valence_band_top_percent": {"Co 3d": 75, "O 2p": 21, "Ta 5d": 2, "Sr 4d": 1, "the rest": 1}, "shares_within_0.3_eV_of_the_conduction_band_bottom_percent": {"Ta 5d": 47, "Co 3d": 34, "O 2p": 9, "Sr 4d": 7, "the rest": 4}, "shares_of_the_highest_filled_state_percent": {"Co 3d": 73, "O 2p": 25, "Sr 4d": 1, "the rest": 1}, "shares_of_the_lowest_empty_state_percent": {"Ta 5d": 52, "Co 3d": 28, "Sr 4d": 8, "O 2p": 7, "the rest": 5}}, "structure": {"cell": {"a": 5.663, "c": 6.984}, "sites": [["Sr", "1a", 0, 0, 0], ["Sr", "2d", "1/3", "2/3", 0.3406], ["Co", "1b", 0, 0, 0.5], ["Ta", "2d", "1/3", "2/3", 0.8229], ["O", "3e", 0.5, 0, 0], ["O", "6i", 0.17, 0.83, 0.6735]], "relaxed_in": "r²SCAN+U (U = 2.3 eV on Co)", "starting_structure": "a calculated one, made by putting other elements into a structure from the Materials Project or the Crystallography Open Database and relaxing it with the learned potential PET-OMat"}, "ground_state": {"method": "r²SCAN+U", "program": "our DFT code", "energy_above_hull_meV_per_atom": 0, "magnetic_order": "antiferromagnetic"}, "notes_on_the_results": {"notes": ["The remaining notes are on the crystal's structure and ground state.", "The electrons with a U may settle in several states, and this is the lowest that a search found in this cell."]}, "run_times": {"this_property": ["Our DFT code, r²SCAN+U single point with density of states, 2 runs (30 atoms, 60 k-points, 480-point k-mesh for the density of states, spin-polarised): 2.4 to 2.8 min each on 16 vCPUs (AMD EPYC).", "Of these, the runs added for the analysis of the shells (methods run: r²SCAN+U) used 39 vCPU-minutes.", "Of these, the runs added for the analysis of the band edges (methods run: r²SCAN+U) used 45 vCPU-minutes.", "A calculation may also rest on runs that weren't added for it."]}}